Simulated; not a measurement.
{"material": "WSi₂ on ZnSe(110)", "family": "semiconductors under one contact", "design": {"semiconductor": "ZnSe", "face": "(110)", "contact": "WSi2"}, "name": "WSi₂ on ZnSe(110)", "semiconductor": "ZnSe", "semiconductor_face": "(110)", "contact": "WSi2", "contact_structure": "MoSi₂ type", "contact_space_group": "I4/mmm", "spin": "none, so any magnetic order is left out", "terminating_element": null, "segregated_element": null, "method": "Periodic cells of alternating semiconductor and contact, each with two interfaces and its own orientation of the contact, which takes the strain. The learned potential PET-MAD chose each cell's endings and arrangement. Our DFT code then relaxed all but the semiconductor's middle in r²SCAN (PAW, 480 eV). A barrier joins r²SCAN's Fermi level to the bulk's HSE06 band edges through the electrostatic potential in that middle, with spin–orbit coupling in the valence edge. It and the interface energy are means of the cell's two interfaces. The interface energy is against the bulk semiconductor and the strained contact, whose strain energy is the learned potential's, at the chemical potentials given, which are in the middle of any range that is left free, and against the pure element for any added atoms. That with no reservoir has each cell at the potentials that favour it least, of those that the two crystals allow. A relaxation has settled once its forces are under 0.12 eV/Å and the next step promises under 0.03 eV, or once they are under 0.35 eV/Å and two steps have gained under 0.03 eV.", "check_against_measurements": {"summary": "The calculated electron barriers were compared with 84 published values, for cleanly laid metals and a few silicides on 16 semiconductors, and their difference between two semiconductors under one contact was 0.42 eV off (root mean square), or 0.38 eV without two partly finished cases. Diamond, SiC, GaN and ZnO were then set aside, as their barriers had been 0.6 to 1.2 eV off in separate checks of changing the contact, and on the other eleven it was 0.30 eV off, against 0.58 eV for predicting none, with barriers that were 0.16 eV too low on average, and nearly 0.4 eV on ZnS, ZnTe and CdTe. The difference between two contacts on one III–V crystal was worse than predicting none, and so was that between two nitrides or other such compounds on Si or Ge. On Ge, counting a later comparison, six of the seven contacts that were calculated under 0.35 eV measure 0.49 to 0.60. The ordered alloys, InAs, GaSb, AlSb, AlP, BP, BAs, BeTe, CdSe, the polar faces of CdS, compound contacts on any of these but Si and Ge, hole barriers, interface energies and the effect of changing the face are unchecked.", "properties": {"electron barrier": {"bar": "missed, with an error in a change of 0.42 eV, against a bar of 0.40 and 1.50 for predicting no change, once two partly finished cases are counted", "least_change_taken_as_resolved": "0.45 eV"}}, "failed": {"a barrier's change between two contacts on one III–V crystal": "an error in a change of 0.22 eV, against a bar of 0.40 and 0.17 for predicting no change", "a barrier's change between two nitrides or other such compounds on Si or Ge": "an error in a change of 0.36 eV, against a bar of 0.40 and 0.26 for predicting no change"}}, "notes": ["every interface is clean and at 0 K; the search lets the outer 3 to 4 Å of each crystal mix, which for a reactive metal can take up most or all of the contact, as that may be only 11 Å thick", "the search is short and can miss the lowest arrangement, and the barriers have no image lowering or band bending", "the k-mesh is shifted to leave out the zone's centre, so states at a band's very edge aren't sampled; a negative barrier means that the Fermi level lies in the band, and its size is rough", "VASP supplied the band edges' small steps from the k-mesh to the true extrema, and the spin–orbit shift"], "electron_barrier_eV": 0.94, "hole_barrier_eV": 1.35, "hse06_band_gap_eV": 2.29, "interface_energy_J_per_m2": 2.14, "interface_energy_with_no_reservoir_J_per_m2": 2.28, "values_are": "means over the cells", "cells_without_a_result": 0, "barrier_standard_error_eV": 0.07, "barrier_standard_error_is": "from these cells' scatter", "chemical_potentials_against_the_elements_eV": {"Zn": -0.85, "Se": -0.85, "W": -0.47, "Si": -0.23}, "cells": [{"contact_face": "(110)", "contact_strains_percent": [2.2, 0.4], "area_angstrom2": 90.8, "formula": "Se52Si60W30Zn52", "electron_barrier_eV": 0.82, "hole_barrier_eV": 1.47, "interface_energy_J_per_m2": 2.15, "k_mesh": [4, 2, 1], "largest_force_eV_per_angstrom": 0.084, "relaxation_settled": true, "thickest_mixed_layer_angstrom": 0.0, "contact_atoms": 90, "contact_atoms_over_3.6_angstrom_from_the_semiconductors": 60, "structure_from_the_learned_potential": {"lattice_angstrom": [[-8.015, 0.0, 0.0], [-4.007, -11.334, 0.0], [-2.027, -3.221, 40.017]], "species": ["Si", "Si", "Si", "Si", "Si", "Si", "Si", "Si", "Si", "W", "W", "Si", "W", "W", "W", "W", "Si", "Si", "Si", "W", "Si", "Si", "W", "W", "W", "Si", "Si", "Si", "Si", "Si", "Zn", "Zn", "Zn", "Zn", "Se", "Se", "Se", "Se", "Se", "Se", "Se", "Zn", "Zn", "Zn", "Se", "Zn", "Zn", "Zn", "Zn", "Zn", "Se", "Se", "Se", "Se", "Se", "Se", "Se", "Se", "Zn", "Zn", "Zn", "Zn", "Se", "Se", "Se", "Se", "Zn", "Zn", "Zn", "Zn", "Se", "Se", "Se", "Se", "Zn", "Zn", "Zn", "Zn", "Se", "Se", "Se", "Se", "Zn", "Zn", "Zn", "Zn", "Se", "Se", "Se", "Se", "Zn", "Zn", "Zn", "Zn", "Se", "Se", "Se", "Se", "Zn", "Zn", "Zn", "Zn", "Se", "Se", "Se", "Se", "Zn", "Zn", "Zn", "Zn", "Se", "Se", "Se", "Se", "Zn", "Zn", "Zn", "Zn", "Zn", "Zn", "Se", "Zn", "Se", "Se", "Zn", "Se", "Se", "Se", "Se", "Zn", "Zn", "Se", "Zn", "Zn", "Si", "Si", "Si", "Si", "Si", "W", "W", "Si", "W", "Si", "W", "Si", "W", "Si", "Si", "W", "W", "W", "W", "W", "Si", "Si", "Si", "Si", "Si", "Si", "Si", "Si", "Si", "Si", "Si", "Si", "Si", "Si", "Si", "W", "W", "W", "W", "W", "Si", "Si", "Si", "Si", "Si", "Si", "Si", "Si", "Si", "Si", "W", "W", "W", "W", "W", "Si", "Si", "Si", "Si", "Si"], "cartesian_positions_angstrom": [[-7.777, -2.885, -16.635], [-5.086, -7.377, -16.627], [-3.764, -5.137, -16.619], [-9.084, -5.117, -16.615], [-3.767, -9.684, -16.606], [-1.076, -0.57, -16.606], [-9.1, -9.659, -16.599], [-3.769, -0.596, -16.6], [-5.095, -2.87, -16.601], [-2.448, -2.86, -16.664], [-6.427, -0.592, -16.659], [-7.772, -7.388, -16.577], [-6.417, -5.125, -16.665], [-10.434, -7.404, -16.652], [-6.439, -9.663, -16.629], [-8.451, -3.968, -14.479], [-7.079, -1.741, -14.471], [-1.793, -1.737, -14.466], [-5.782, -8.516, -14.453], [-4.416, -6.303, -14.435], [-9.777, -6.224, -14.405], [-11.076, -8.56, -14.401], [-4.435, -1.715, -14.413], [-8.46, -8.492, -14.385], [-4.443, -10.826, -14.36], [-3.086, -4.017, -14.35], [-9.77, -10.811, -14.326], [-5.76, -4.091, -14.308], [-7.116, -10.754, -14.29], [-7.089, -6.191, -14.234], [-1.803, -2.962, -12.154], [-6.286, -2.68, -12.117], [-5.619, -9.082, -12.035], [-10.015, -8.469, -11.995], [-8.133, -0.935, -11.966], [-4.057, -7.052, -11.937], [-7.749, -7.537, -11.883], [-4.032, -1.675, -11.826], [-6.134, -4.223, -10.168], [-1.973, -4.274, -10.073], [-9.986, -9.883, -9.996], [-8.047, -5.746, -10.081], [-4.066, -5.55, -10.027], [-4.027, -0.011, -10.012], [-5.995, -10.011, -9.86], [-7.947, 0.074, -9.778], [-6.007, -2.9, -8.055], [-2.007, -2.862, -8.03], [-10.013, -8.464, -7.99], [-6.006, -8.451, -7.974], [-4.011, -7.034, -8.05], [-8.011, -7.066, -8.022], [-4.019, -1.457, -8.023], [-7.996, -1.485, -7.96], [-10.018, -9.918, -6.011], [-6.011, -9.918, -6.011], [-6.011, -4.25, -6.011], [-2.004, -4.25, -6.011], [-8.014, -5.667, -6.011], [-4.007, -5.667, -6.011], [-4.007, 0.0, -6.011], [0.0, 0.0, -6.011], [-8.014, -7.084, -4.007], [-4.007, -7.084, -4.007], [-4.007, -1.417, -4.007], [-8.014, -1.417, -4.007], [-6.011, -2.834, -4.007], [-2.004, -2.834, -4.007], [-6.011, -8.501, -4.007], [-10.018, -8.501, -4.007], [-6.011, -4.25, -2.004], [-2.004, -4.25, -2.004], [-6.011, -9.918, -2.004], [-10.018, -9.918, -2.004], [-4.007, 0.0, -2.004], [0.0, 0.0, -2.004], [-4.007, -5.667, -2.004], [-8.014, -5.667, -2.004], [-4.007, -1.417, 0.0], [-8.014, -1.417, 0.0], [-4.007, -7.084, 0.0], [-8.014, -7.084, 0.0], [-6.011, -8.501, 0.0], [-10.018, -8.501, 0.0], [-2.004, -2.834, 0.0], [-6.011, -2.834, 0.0], [-6.011, -9.918, 2.004], [-10.018, -9.918, 2.004], [-2.004, -4.25, 2.004], [-6.011, -4.25, 2.004], [-4.007, -5.667, 2.004], [-8.014, -5.667, 2.004], [0.0, 0.0, 2.004], [-4.007, 0.0, 2.004], [-4.007, -7.084, 4.007], [-8.014, -7.084, 4.007], [-8.014, -1.417, 4.007], [-4.007, -1.417, 4.007], [-2.004, -2.834, 4.007], [-6.011, -2.834, 4.007], [-10.018, -8.501, 4.007], [-6.011, -8.501, 4.007], [-2.004, -4.25, 6.011], [-6.011, -4.25, 6.011], [-10.018, -9.918, 6.011], [-6.011, -9.918, 6.011], [0.0, 0.0, 6.011], [-4.007, 0.0, 6.011], [-8.014, -5.667, 6.011], [-4.007, -5.667, 6.011], [-8.016, -7.141, 7.947], [-8.012, -1.428, 8.016], [-4.02, -1.424, 8.042], [-4.003, -7.051, 8.042], [-5.985, -8.492, 7.998], [-6.027, -2.821, 8.012], [-10.028, -8.509, 8.008], [-2.017, -2.84, 8.019], [-7.892, 0.126, 9.869], [-8.092, -5.765, 9.903], [-5.984, -10.009, 9.916], [-4.043, -5.544, 9.996], [-6.146, -4.276, 10.06], [-1.973, -4.24, 10.047], [-3.989, -0.081, 10.14], [-9.92, -9.856, 10.052], [-4.083, -1.775, 11.868], [-7.762, -7.425, 11.878], [-4.069, -6.957, 11.956], [-10.015, -8.375, 12.006], [-5.632, -9.008, 12.067], [-8.083, -0.729, 12.144], [-1.816, -2.808, 12.149], [-7.287, -3.988, 12.184], [-7.041, -1.581, 14.26], [-7.137, -10.58, 14.293], [-7.088, -6.025, 14.288], [-9.77, -10.638, 14.334], [-3.091, -3.833, 14.365], [-8.472, -8.296, 14.394], [-4.484, -10.602, 14.388], [-5.727, -3.849, 14.386], [-4.43, -1.538, 14.426], [-9.8, -6.05, 14.409], [-4.443, -6.11, 14.44], [-3.084, -8.38, 14.42], [-8.469, -3.798, 14.453], [-5.804, -8.338, 14.473], [-1.789, -1.55, 14.475], [-6.456, -0.408, 16.643], [-6.47, -9.474, 16.648], [-10.46, -7.219, 16.661], [-6.446, -4.937, 16.67], [-2.461, -2.678, 16.675], [-7.801, -7.207, 16.599], [-9.127, -9.476, 16.602], [-3.788, -0.406, 16.607], [-1.091, -0.38, 16.608], [-5.116, -2.664, 16.619], [-7.791, -2.676, 16.612], [-3.792, -9.499, 16.619], [-3.786, -4.952, 16.629], [-9.112, -4.934, 16.629], [-5.11, -7.189, 16.636], [-7.116, -6.07, 18.887], [-3.108, -8.341, 18.882], [-7.112, -1.534, 18.88], [-7.121, -10.606, 18.884], [-3.109, -3.802, 18.892], [-8.461, -8.349, 18.881], [-4.457, -10.614, 18.883], [-8.462, -3.81, 18.887], [-4.453, -1.545, 18.891], [-4.45, -6.083, 18.89], [-5.793, -3.82, 18.889], [-9.799, -6.091, 18.885], [-9.802, -10.628, 18.877], [-5.798, -8.356, 18.885], [-1.785, -1.552, 18.888], [-9.115, -4.939, 21.133], [-5.116, -7.207, 21.13], [-1.103, -0.406, 21.139], [-9.12, -9.476, 21.136], [-5.114, -2.671, 21.136], [-10.468, -7.217, 21.134], [-6.454, -9.487, 21.131], [-2.452, -2.68, 21.145], [-6.455, -0.417, 21.143], [-6.457, -4.946, 21.134], [-7.793, -2.69, 21.138], [-3.792, -4.956, 21.139], [-3.788, -9.494, 21.141], [-7.797, -7.226, 21.135], [-3.794, -0.424, 21.14]]}, "structure_relaxed_in_r2scan": {"lattice_angstrom": [[-8.015, 0.0, 0.0], [-4.007, -11.334, 0.0], [-2.014, -3.199, 40.038]], "species": ["Si", "Si", "Si", "Si", "Si", "Si", "Si", "Si", "Si", "W", "W", "Si", "W", "W", "W", "W", "Si", "Si", "Si", "W", "Si", "Si", "W", "W", "W", "Si", "Si", "Si", "Si", "Si", "Zn", "Zn", "Zn", "Zn", "Se", "Se", "Se", "Se", "Se", "Se", "Se", "Zn", "Zn", "Zn", "Se", "Zn", "Zn", "Zn", "Zn", "Zn", "Se", "Se", "Se", "Se", "Se", "Se", "Se", "Se", "Zn", "Zn", "Zn", "Zn", "Se", "Se", "Se", "Se", "Zn", "Zn", "Zn", "Zn", "Se", "Se", "Se", "Se", "Zn", "Zn", "Zn", "Zn", "Se", "Se", "Se", "Se", "Zn", "Zn", "Zn", "Zn", "Se", "Se", "Se", "Se", "Zn", "Zn", "Zn", "Zn", "Se", "Se", "Se", "Se", "Zn", "Zn", "Zn", "Zn", "Se", "Se", "Se", "Se", "Zn", "Zn", "Zn", "Zn", "Se", "Se", "Se", "Se", "Zn", "Zn", "Zn", "Zn", "Zn", "Zn", "Se", "Zn", "Se", "Se", "Zn", "Se", "Se", "Se", "Se", "Zn", "Zn", "Se", "Zn", "Zn", "Si", "Si", "Si", "Si", "Si", "W", "W", "Si", "W", "Si", "W", "Si", "W", "Si", "Si", "W", "W", "W", "W", "W", "Si", "Si", "Si", "Si", "Si", "Si", "Si", "Si", "Si", "Si", "Si", "Si", "Si", "Si", "Si", "W", "W", "W", "W", "W", "Si", "Si", "Si", "Si", "Si", "Si", "Si", "Si", "Si", "Si", "W", "W", "W", "W", "W", "Si", "Si", "Si", "Si", "Si"], "cartesian_positions_angstrom": [[-7.817, -2.892, -16.635], [-5.112, -7.379, -16.634], [-3.791, -5.138, -16.624], [-9.104, -5.121, -16.609], [-3.79, -9.686, -16.614], [-1.107, -0.567, -16.609], [-9.136, -9.674, -16.616], [-3.814, -0.603, -16.598], [-5.135, -2.877, -16.606], [-2.479, -2.862, -16.654], [-6.465, -0.6, -16.673], [-7.813, -7.402, -16.57], [-6.445, -5.136, -16.653], [-10.451, -7.413, -16.664], [-6.472, -9.672, -16.626], [-8.478, -3.967, -14.462], [-7.105, -1.731, -14.456], [-1.833, -1.722, -14.472], [-5.804, -8.516, -14.466], [-4.433, -6.302, -14.477], [-9.808, -6.252, -14.416], [-11.098, -8.538, -14.404], [-4.493, -1.724, -14.428], [-8.505, -8.506, -14.378], [-4.475, -10.806, -14.366], [-3.105, -4.016, -14.369], [-9.816, -10.84, -14.35], [-5.821, -4.107, -14.305], [-7.161, -10.746, -14.284], [-7.114, -6.19, -14.094], [-1.801, -3.003, -12.168], [-6.302, -2.736, -12.15], [-5.469, -9.139, -12.078], [-9.923, -8.361, -12.033], [-8.151, -0.96, -11.992], [-3.996, -7.053, -11.921], [-7.581, -7.41, -11.973], [-4.02, -1.713, -11.793], [-6.123, -4.227, -10.124], [-1.956, -4.282, -10.057], [-9.937, -9.841, -10.031], [-8.033, -5.74, -10.035], [-4.062, -5.55, -10.024], [-4.012, -0.022, -10.046], [-5.986, -9.992, -9.881], [-7.91, 0.106, -9.816], [-5.994, -2.881, -8.051], [-1.995, -2.849, -8.042], [-10.009, -8.476, -8.001], [-5.984, -8.453, -7.985], [-3.995, -7.037, -8.035], [-8.001, -7.085, -8.004], [-4.008, -1.442, -8.017], [-7.982, -1.456, -7.977], [-10.018, -9.918, -6.011], [-6.011, -9.918, -6.011], [-6.011, -4.25, -6.011], [-2.004, -4.25, -6.011], [-8.014, -5.667, -6.011], [-4.007, -5.667, -6.011], [-4.007, 0.0, -6.011], [0.0, 0.0, -6.011], [-8.014, -7.084, -4.007], [-4.007, -7.084, -4.007], [-4.007, -1.417, -4.007], [-8.014, -1.417, -4.007], [-6.011, -2.834, -4.007], [-2.004, -2.834, -4.007], [-6.011, -8.501, -4.007], [-10.018, -8.501, -4.007], [-6.011, -4.25, -2.004], [-2.004, -4.25, -2.004], [-6.011, -9.918, -2.004], [-10.018, -9.918, -2.004], [-4.007, 0.0, -2.004], [0.0, 0.0, -2.004], [-4.007, -5.667, -2.004], [-8.014, -5.667, -2.004], [-4.007, -1.417, 0.0], [-8.014, -1.417, 0.0], [-4.007, -7.084, 0.0], [-8.014, -7.084, 0.0], [-6.011, -8.501, 0.0], [-10.018, -8.501, 0.0], [-2.004, -2.834, 0.0], [-6.011, -2.834, 0.0], [-6.011, -9.918, 2.004], [-10.018, -9.918, 2.004], [-2.004, -4.25, 2.004], [-6.011, -4.25, 2.004], [-4.007, -5.667, 2.004], [-8.014, -5.667, 2.004], [0.0, 0.0, 2.004], [-4.007, 0.0, 2.004], [-4.007, -7.084, 4.007], [-8.014, -7.084, 4.007], [-8.014, -1.417, 4.007], [-4.007, -1.417, 4.007], [-2.004, -2.834, 4.007], [-6.011, -2.834, 4.007], [-10.018, -8.501, 4.007], [-6.011, -8.501, 4.007], [-2.004, -4.25, 6.011], [-6.011, -4.25, 6.011], [-10.018, -9.918, 6.011], [-6.011, -9.918, 6.011], [0.0, 0.0, 6.011], [-4.007, 0.0, 6.011], [-8.014, -5.667, 6.011], [-4.007, -5.667, 6.011], [-7.996, -7.16, 7.93], [-7.996, -1.41, 8.025], [-4.011, -1.42, 8.035], [-3.984, -7.054, 8.031], [-5.954, -8.493, 8.005], [-6.018, -2.817, 8.019], [-10.018, -8.513, 8.01], [-2.006, -2.829, 8.022], [-7.835, 0.151, 9.892], [-8.076, -5.78, 9.871], [-5.952, -10.002, 9.919], [-4.042, -5.551, 10.001], [-6.139, -4.283, 10.056], [-1.953, -4.266, 10.008], [-3.954, -0.093, 10.157], [-9.857, -9.827, 10.064], [-4.002, -1.797, 11.847], [-7.603, -7.324, 11.955], [-4.0, -6.985, 11.937], [-9.916, -8.304, 12.025], [-5.501, -9.054, 12.09], [-8.105, -0.755, 12.168], [-1.766, -2.874, 12.136], [-7.262, -4.081, 12.2], [-7.048, -1.559, 14.237], [-7.178, -10.547, 14.299], [-7.109, -6.044, 14.174], [-9.806, -10.652, 14.337], [-3.103, -3.812, 14.388], [-8.516, -8.303, 14.387], [-4.531, -10.574, 14.371], [-5.753, -3.856, 14.352], [-4.447, -1.534, 14.434], [-9.823, -6.058, 14.411], [-4.453, -6.097, 14.458], [-3.097, -8.349, 14.414], [-8.498, -3.794, 14.445], [-5.819, -8.326, 14.479], [-1.814, -1.539, 14.468], [-6.48, -0.406, 16.634], [-6.497, -9.461, 16.636], [-10.465, -7.213, 16.664], [-6.465, -4.929, 16.622], [-2.474, -2.666, 16.665], [-7.829, -7.202, 16.585], [-9.155, -9.478, 16.613], [-3.811, -0.401, 16.602], [-1.114, -0.368, 16.597], [-5.14, -2.66, 16.609], [-7.823, -2.672, 16.604], [-3.809, -9.488, 16.612], [-3.799, -4.938, 16.622], [-9.128, -4.928, 16.617], [-5.122, -7.173, 16.628], [-7.136, -6.06, 18.883], [-3.128, -8.33, 18.892], [-7.132, -1.524, 18.886], [-7.14, -10.594, 18.891], [-3.131, -3.79, 18.896], [-8.478, -8.336, 18.891], [-4.478, -10.599, 18.887], [-8.477, -3.801, 18.892], [-4.474, -1.534, 18.89], [-4.469, -6.07, 18.896], [-5.82, -3.814, 18.869], [-9.819, -6.078, 18.888], [-9.824, -10.618, 18.88], [-5.819, -8.343, 18.884], [-1.808, -1.54, 18.884], [-9.139, -4.927, 21.139], [-5.135, -7.192, 21.14], [-1.125, -0.392, 21.142], [-9.137, -9.464, 21.155], [-5.135, -2.66, 21.143], [-10.487, -7.202, 21.14], [-6.474, -9.473, 21.136], [-2.474, -2.664, 21.144], [-6.473, -0.403, 21.146], [-6.472, -4.935, 21.14], [-7.817, -2.678, 21.14], [-3.816, -4.941, 21.153], [-3.808, -9.479, 21.147], [-7.819, -7.215, 21.16], [-3.817, -0.412, 21.152]]}}, {"contact_face": "(110)", "contact_strains_percent": [2.7, -0.2], "area_angstrom2": 90.8, "formula": "Se52Si60W30Zn49", "electron_barrier_eV": 1.09, "hole_barrier_eV": 1.2, "interface_energy_J_per_m2": 2.09, "rough_electron_barriers_at_the_semiconductors_upper_and_lower_faces_from_the_field_in_its_middle_eV": [0.91, 1.27], "k_mesh": [4, 2, 1], "largest_force_eV_per_angstrom": 0.072, "relaxation_settled": true, "thickest_mixed_layer_angstrom": 0.0, "contact_atoms": 90, "contact_atoms_over_3.6_angstrom_from_the_semiconductors": 61, "structure_from_the_learned_potential": {"lattice_angstrom": [[-8.015, 0.0, 0.0], [-4.007, -11.334, 0.0], [2.874, -1.57, 39.82]], "species": ["Si", "Si", "Si", "Si", "Si", "Si", "W", "Si", "Si", "Si", "Si", "W", "W", "W", "W", "Si", "W", "Si", "Si", "W", "W", "W", "Si", "W", "Si", "Si", "Si", "Si", "Si", "Si", "Se", "Se", "Zn", "Zn", "Se", "Se", "Se", "Se", "Zn", "Se", "Se", "Zn", "Zn", "Zn", "Zn", "Zn", "Zn", "Zn", "Se", "Se", "Se", "Se", "Se", "Se", "Se", "Se", "Zn", "Zn", "Zn", "Zn", "Se", "Se", "Se", "Se", "Zn", "Zn", "Zn", "Zn", "Se", "Se", "Se", "Se", "Zn", "Zn", "Zn", "Zn", "Se", "Se", "Se", "Se", "Zn", "Zn", "Zn", "Zn", "Se", "Se", "Se", "Se", "Zn", "Zn", "Zn", "Zn", "Se", "Se", "Se", "Se", "Zn", "Zn", "Zn", "Zn", "Se", "Se", "Se", "Se", "Zn", "Zn", "Zn", "Zn", "Se", "Se", "Se", "Se", "Zn", "Zn", "Zn", "Zn", "Zn", "Zn", "Zn", "Se", "Se", "Zn", "Se", "Se", "Se", "Se", "Se", "Zn", "Zn", "Zn", "Se", "Si", "Si", "Si", "Si", "Si", "Si", "W", "W", "W", "W", "W", "Si", "Si", "Si", "Si", "W", "W", "W", "Si", "W", "Si", "Si", "Si", "Si", "W", "Si", "Si", "Si", "Si", "Si", "Si", "Si", "Si", "Si", "Si", "Si", "Si", "Si", "Si", "Si", "W", "W", "W", "W", "W", "Si", "Si", "Si", "Si", "Si", "Si", "Si", "Si", "Si", "Si", "W", "W", "W", "W", "W"], "cartesian_positions_angstrom": [[-8.72, -6.395, -16.554], [-6.097, -6.392, -16.556], [-0.705, -1.863, -16.518], [-6.08, -1.856, -16.498], [-4.705, -8.677, -16.503], [-10.103, -8.679, -16.499], [-11.417, -10.943, -16.548], [-6.089, -10.929, -16.462], [-2.087, -4.125, -16.463], [-8.724, -10.932, -16.44], [-4.723, -4.12, -16.445], [-7.408, -8.657, -16.538], [-7.402, -4.126, -16.53], [-3.417, -1.861, -16.513], [-3.407, -6.39, -16.512], [-2.056, -1.866, -14.368], [-3.397, -8.655, -14.359], [-9.983, -6.414, -14.348], [-4.858, -6.366, -14.333], [-7.418, -6.404, -14.348], [-7.436, -1.846, -14.32], [-3.367, -4.156, -14.301], [-6.042, -8.681, -14.303], [-7.378, -10.906, -14.26], [-8.77, -8.718, -14.243], [-10.156, -10.914, -14.212], [-8.702, -4.156, -14.216], [-4.826, -1.924, -14.141], [-4.702, -10.895, -14.178], [-6.129, -4.133, -14.154], [-3.436, -6.507, -12.453], [-3.861, -1.083, -12.068], [-7.104, -9.304, -12.014], [-2.052, -2.888, -11.963], [-7.69, -6.959, -11.882], [-7.885, -1.767, -11.789], [-10.055, -9.773, -10.214], [-5.931, -4.089, -10.154], [-7.916, 0.021, -10.103], [-6.037, -10.018, -9.965], [-1.98, -4.273, -9.957], [-7.838, -5.533, -9.898], [-4.188, 0.11, -9.804], [-4.079, -5.422, -9.622], [-10.004, -8.59, -8.102], [-6.033, -2.871, -8.055], [-6.053, -8.505, -8.03], [-1.961, -2.784, -7.996], [-7.99, -1.383, -8.031], [-8.035, -7.082, -8.015], [-4.024, -1.451, -7.977], [-4.004, -7.149, -7.989], [-10.018, -9.918, -6.011], [-6.011, -9.918, -6.011], [-6.011, -4.25, -6.011], [-2.004, -4.25, -6.011], [-8.014, -5.667, -6.011], [-4.007, -5.667, -6.011], [-4.007, 0.0, -6.011], [0.0, 0.0, -6.011], [-8.014, -7.084, -4.007], [-4.007, -7.084, -4.007], [-4.007, -1.417, -4.007], [-8.014, -1.417, -4.007], [-6.011, -2.834, -4.007], [-2.004, -2.834, -4.007], [-6.011, -8.501, -4.007], [-10.018, -8.501, -4.007], [-6.011, -4.25, -2.004], [-2.004, -4.25, -2.004], [-6.011, -9.918, -2.004], [-10.018, -9.918, -2.004], [-4.007, 0.0, -2.004], [0.0, 0.0, -2.004], [-4.007, -5.667, -2.004], [-8.014, -5.667, -2.004], [-4.007, -1.417, 0.0], [-8.014, -1.417, 0.0], [-4.007, -7.084, 0.0], [-8.014, -7.084, 0.0], [-6.011, -8.501, 0.0], [-10.018, -8.501, 0.0], [-2.004, -2.834, 0.0], [-6.011, -2.834, 0.0], [-6.011, -9.918, 2.004], [-10.018, -9.918, 2.004], [-2.004, -4.25, 2.004], [-6.011, -4.25, 2.004], [-4.007, -5.667, 2.004], [-8.014, -5.667, 2.004], [0.0, 0.0, 2.004], [-4.007, 0.0, 2.004], [-4.007, -7.084, 4.007], [-8.014, -7.084, 4.007], [-8.014, -1.417, 4.007], [-4.007, -1.417, 4.007], [-2.004, -2.834, 4.007], [-6.011, -2.834, 4.007], [-10.018, -8.501, 4.007], [-6.011, -8.501, 4.007], [-2.004, -4.25, 6.011], [-6.011, -4.25, 6.011], [-10.018, -9.918, 6.011], [-6.011, -9.918, 6.011], [0.0, 0.0, 6.011], [-4.007, 0.0, 6.011], [-8.014, -5.667, 6.011], [-4.007, -5.667, 6.011], [-7.99, -1.459, 7.985], [-4.004, -7.073, 8.017], [-8.018, -7.105, 8.022], [-4.032, -1.4, 8.03], [-2.024, -2.795, 7.984], [-6.002, -8.477, 7.983], [-10.022, -8.512, 8.033], [-5.997, -2.918, 8.076], [-7.982, 0.032, 9.847], [-4.136, -5.43, 9.833], [-7.907, -5.632, 9.992], [-1.957, -4.276, 9.935], [-5.967, -9.974, 9.964], [-4.0, -0.006, 10.074], [-10.042, -9.916, 10.111], [-6.088, -4.096, 10.17], [-7.835, -7.426, 11.814], [-4.178, -1.602, 11.867], [-4.053, -6.738, 11.893], [-10.096, -8.315, 11.963], [-2.195, -3.04, 11.98], [-5.561, -8.79, 12.038], [-8.37, -1.025, 12.38], [-9.822, -10.244, 14.209], [-5.839, -3.476, 14.239], [-7.258, -10.225, 14.26], [-7.22, -5.642, 14.261], [-9.829, -5.667, 14.297], [-3.234, -3.491, 14.317], [-8.558, -7.928, 14.359], [-8.576, -3.403, 14.349], [-4.563, -10.233, 14.338], [-4.532, -5.742, 14.362], [-4.512, -1.169, 14.39], [-7.074, -1.18, 14.375], [-3.188, -8.006, 14.389], [-5.886, -7.964, 14.412], [-1.952, -1.138, 14.456], [-0.516, -1.161, 16.563], [-8.554, -10.221, 16.581], [-4.544, -3.427, 16.596], [-11.239, -10.225, 16.509], [-8.545, -5.686, 16.6], [-5.86, -10.223, 16.519], [-7.221, -3.433, 16.525], [-1.842, -3.432, 16.529], [-3.219, -5.694, 16.538], [-4.545, -7.964, 16.603], [-5.865, -5.69, 16.544], [-7.248, -7.955, 16.563], [-9.868, -7.956, 16.571], [-5.848, -1.16, 16.6], [-3.238, -1.161, 16.606], [-5.861, -3.432, 18.816], [-1.841, -1.163, 18.819], [-9.87, -10.23, 18.809], [-5.858, -7.963, 18.808], [-9.864, -5.693, 18.816], [-3.215, -3.432, 18.815], [-7.231, -1.162, 18.822], [-7.224, -10.229, 18.81], [-3.222, -7.962, 18.812], [-7.226, -5.693, 18.82], [-8.545, -3.423, 18.812], [-4.537, -1.159, 18.825], [-4.539, -10.234, 18.806], [-8.548, -7.963, 18.819], [-4.538, -5.694, 18.816], [-5.858, -5.694, 21.066], [-1.845, -3.431, 21.07], [-5.861, -1.168, 21.07], [-5.855, -10.236, 21.058], [-9.859, -7.964, 21.059], [-3.21, -5.694, 21.066], [-7.235, -3.431, 21.073], [-3.21, -1.168, 21.073], [-11.233, -10.235, 21.057], [-7.23, -7.964, 21.057], [-8.545, -5.697, 21.071], [-4.535, -3.434, 21.057], [-0.53, -1.163, 21.069], [-8.543, -10.228, 21.062], [-4.538, -7.964, 21.048]]}, "structure_relaxed_in_r2scan": {"lattice_angstrom": [[-8.015, 0.0, 0.0], [-4.007, -11.334, 0.0], [2.766, -1.6, 39.889]], "species": ["Si", "Si", "Si", "Si", "Si", "Si", "W", "Si", "Si", "Si", "Si", "W", "W", "W", "W", "Si", "W", "Si", "Si", "W", "W", "W", "Si", "W", "Si", "Si", "Si", "Si", "Si", "Si", "Se", "Se", "Zn", "Zn", "Se", "Se", "Se", "Se", "Zn", "Se", "Se", "Zn", "Zn", "Zn", "Zn", "Zn", "Zn", "Zn", "Se", "Se", "Se", "Se", "Se", "Se", "Se", "Se", "Zn", "Zn", "Zn", "Zn", "Se", "Se", "Se", "Se", "Zn", "Zn", "Zn", "Zn", "Se", "Se", "Se", "Se", "Zn", "Zn", "Zn", "Zn", "Se", "Se", "Se", "Se", "Zn", "Zn", "Zn", "Zn", "Se", "Se", "Se", "Se", "Zn", "Zn", "Zn", "Zn", "Se", "Se", "Se", "Se", "Zn", "Zn", "Zn", "Zn", "Se", "Se", "Se", "Se", "Zn", "Zn", "Zn", "Zn", "Se", "Se", "Se", "Se", "Zn", "Zn", "Zn", "Zn", "Zn", "Zn", "Zn", "Se", "Se", "Zn", "Se", "Se", "Se", "Se", "Se", "Zn", "Zn", "Zn", "Se", "Si", "Si", "Si", "Si", "Si", "Si", "W", "W", "W", "W", "W", "Si", "Si", "Si", "Si", "W", "W", "W", "Si", "W", "Si", "Si", "Si", "Si", "W", "Si", "Si", "Si", "Si", "Si", "Si", "Si", "Si", "Si", "Si", "Si", "Si", "Si", "Si", "Si", "W", "W", "W", "W", "W", "Si", "Si", "Si", "Si", "Si", "Si", "Si", "Si", "Si", "Si", "W", "W", "W", "W", "W"], "cartesian_positions_angstrom": [[-8.662, -6.371, -16.569], [-6.036, -6.376, -16.574], [-0.656, -1.848, -16.538], [-6.015, -1.833, -16.52], [-4.656, -8.663, -16.545], [-10.038, -8.663, -16.53], [-11.358, -10.943, -16.567], [-6.027, -10.909, -16.498], [-2.023, -4.095, -16.489], [-8.666, -10.906, -16.47], [-4.662, -4.089, -16.49], [-7.353, -8.641, -16.558], [-7.338, -4.094, -16.556], [-3.358, -1.833, -16.542], [-3.345, -6.372, -16.525], [-2.015, -1.894, -14.361], [-3.348, -8.641, -14.418], [-9.927, -6.382, -14.38], [-4.799, -6.354, -14.355], [-7.366, -6.368, -14.391], [-7.391, -1.841, -14.326], [-3.311, -4.136, -14.333], [-6.007, -8.662, -14.335], [-7.323, -10.866, -14.302], [-8.727, -8.684, -14.248], [-10.12, -10.886, -14.234], [-8.639, -4.119, -14.258], [-4.759, -1.928, -14.113], [-4.633, -10.828, -14.247], [-6.079, -4.127, -14.213], [-3.378, -6.428, -12.472], [-3.902, -0.966, -12.093], [-7.082, -9.348, -12.027], [-2.255, -2.959, -11.976], [-7.762, -7.044, -11.889], [-8.02, -1.823, -11.839], [-10.1, -9.795, -10.184], [-5.983, -4.103, -10.171], [-7.91, -0.058, -10.113], [-6.019, -10.04, -9.968], [-2.016, -4.282, -9.932], [-7.882, -5.567, -9.937], [-4.198, 0.168, -9.739], [-4.115, -5.397, -9.574], [-10.037, -8.583, -8.096], [-6.059, -2.892, -8.067], [-6.082, -8.512, -8.036], [-1.977, -2.78, -7.994], [-8.0, -1.4, -8.018], [-8.056, -7.089, -8.016], [-4.048, -1.459, -7.974], [-4.041, -7.153, -7.975], [-10.018, -9.918, -6.011], [-6.011, -9.918, -6.011], [-6.011, -4.25, -6.011], [-2.004, -4.25, -6.011], [-8.014, -5.667, -6.011], [-4.007, -5.667, -6.011], [-4.007, 0.0, -6.011], [0.0, 0.0, -6.011], [-8.014, -7.084, -4.007], [-4.007, -7.084, -4.007], [-4.007, -1.417, -4.007], [-8.014, -1.417, -4.007], [-6.011, -2.834, -4.007], [-2.004, -2.834, -4.007], [-6.011, -8.501, -4.007], [-10.018, -8.501, -4.007], [-6.011, -4.25, -2.004], [-2.004, -4.25, -2.004], [-6.011, -9.918, -2.004], [-10.018, -9.918, -2.004], [-4.007, 0.0, -2.004], [0.0, 0.0, -2.004], [-4.007, -5.667, -2.004], [-8.014, -5.667, -2.004], [-4.007, -1.417, 0.0], [-8.014, -1.417, 0.0], [-4.007, -7.084, 0.0], [-8.014, -7.084, 0.0], [-6.011, -8.501, 0.0], [-10.018, -8.501, 0.0], [-2.004, -2.834, 0.0], [-6.011, -2.834, 0.0], [-6.011, -9.918, 2.004], [-10.018, -9.918, 2.004], [-2.004, -4.25, 2.004], [-6.011, -4.25, 2.004], [-4.007, -5.667, 2.004], [-8.014, -5.667, 2.004], [0.0, 0.0, 2.004], [-4.007, 0.0, 2.004], [-4.007, -7.084, 4.007], [-8.014, -7.084, 4.007], [-8.014, -1.417, 4.007], [-4.007, -1.417, 4.007], [-2.004, -2.834, 4.007], [-6.011, -2.834, 4.007], [-10.018, -8.501, 4.007], [-6.011, -8.501, 4.007], [-2.004, -4.25, 6.011], [-6.011, -4.25, 6.011], [-10.018, -9.918, 6.011], [-6.011, -9.918, 6.011], [0.0, 0.0, 6.011], [-4.007, 0.0, 6.011], [-8.014, -5.667, 6.011], [-4.007, -5.667, 6.011], [-7.948, -1.414, 8.01], [-3.98, -7.095, 8.001], [-7.989, -7.127, 7.992], [-3.998, -1.364, 8.042], [-2.0, -2.749, 7.966], [-5.974, -8.489, 7.988], [-9.99, -8.522, 8.035], [-5.947, -2.894, 8.069], [-7.916, 0.23, 9.741], [-4.12, -5.453, 9.809], [-7.886, -5.591, 9.863], [-1.94, -4.301, 9.844], [-5.945, -9.886, 10.031], [-3.907, -0.051, 10.161], [-9.904, -9.84, 10.157], [-6.055, -4.104, 10.136], [-7.526, -7.064, 12.028], [-4.114, -1.72, 11.859], [-3.877, -6.698, 11.908], [-9.858, -8.162, 12.012], [-2.137, -3.311, 12.005], [-5.233, -8.786, 12.114], [-8.497, -1.067, 12.487], [-9.861, -10.246, 14.252], [-5.843, -3.493, 14.259], [-7.303, -10.232, 14.274], [-7.251, -5.63, 13.995], [-9.871, -5.693, 14.336], [-3.292, -3.491, 14.29], [-8.605, -8.015, 14.393], [-8.649, -3.434, 14.33], [-4.609, -10.214, 14.386], [-4.536, -5.74, 14.411], [-4.563, -1.185, 14.421], [-7.114, -1.16, 14.403], [-3.233, -8.022, 14.352], [-5.927, -7.966, 14.447], [-2.022, -1.149, 14.429], [-0.569, -1.183, 16.552], [-8.604, -10.246, 16.604], [-4.598, -3.442, 16.603], [-11.281, -10.226, 16.542], [-8.585, -5.722, 16.597], [-5.913, -10.227, 16.534], [-7.268, -3.475, 16.526], [-1.892, -3.457, 16.509], [-3.261, -5.707, 16.557], [-4.588, -7.975, 16.641], [-5.918, -5.713, 16.538], [-7.291, -7.98, 16.579], [-9.925, -7.979, 16.578], [-5.9, -1.183, 16.619], [-3.28, -1.181, 16.606], [-5.91, -3.449, 18.825], [-1.892, -1.178, 18.834], [-9.92, -10.247, 18.834], [-5.908, -7.969, 18.832], [-9.906, -5.71, 18.816], [-3.258, -3.448, 18.829], [-7.277, -1.178, 18.842], [-7.266, -10.247, 18.825], [-3.262, -7.973, 18.842], [-7.272, -5.709, 18.835], [-8.592, -3.436, 18.832], [-4.581, -1.173, 18.857], [-4.587, -10.258, 18.84], [-8.594, -7.983, 18.856], [-4.583, -5.706, 18.85], [-5.909, -5.702, 21.097], [-1.893, -3.44, 21.094], [-5.91, -1.181, 21.099], [-5.905, -10.246, 21.09], [-9.909, -7.974, 21.089], [-3.255, -5.701, 21.095], [-7.278, -3.437, 21.102], [-3.252, -1.183, 21.105], [-11.283, -10.246, 21.094], [-7.272, -7.975, 21.091], [-8.59, -5.713, 21.099], [-4.582, -3.445, 21.084], [-0.576, -1.174, 21.092], [-8.589, -10.238, 21.096], [-4.587, -7.977, 21.084]]}}, {"contact_face": "(001)", "contact_strains_percent": [1.9, -3.9], "area_angstrom2": 90.8, "formula": "Se57Si71W36Zn55", "electron_barrier_eV": 0.82, "hole_barrier_eV": 1.47, "interface_energy_J_per_m2": 2.21, "rough_electron_barriers_at_the_semiconductors_upper_and_lower_faces_from_the_field_in_its_middle_eV": [1.0, 0.63], "k_mesh": [4, 4, 1], "largest_force_eV_per_angstrom": 0.098, "relaxation_settled": true, "thickest_mixed_layer_angstrom": 0.0, "contact_atoms": 107, "contact_atoms_over_3.6_angstrom_from_the_semiconductors": 85, "structure_from_the_learned_potential": {"lattice_angstrom": [[8.015, 5.667, 0.0], [-8.015, 5.667, 0.0], [4.479, -2.292, 44.931]], "species": ["Si", "Si", "Si", "Si", "Si", "Si", "Si", "Si", "Si", "W", "W", "W", "W", "W", "W", "W", "W", "W", "Si", "Si", "Si", "Si", "Si", "Si", "Si", "Si", "Se", "Zn", "Zn", "Zn", "Zn", "Se", "Se", "Se", "Se", "Se", "Zn", "Se", "Zn", "Se", "Se", "Zn", "Zn", "Zn", "Zn", "Zn", "Zn", "Se", "Se", "Se", "Se", "Se", "Se", "Se", "Se", "Zn", "Zn", "Zn", "Zn", "Se", "Se", "Se", "Se", "Zn", "Zn", "Zn", "Zn", "Se", "Se", "Se", "Se", "Zn", "Zn", "Zn", "Zn", "Se", "Se", "Se", "Se", "Zn", "Zn", "Zn", "Zn", "Se", "Se", "Se", "Se", "Zn", "Zn", "Zn", "Zn", "Se", "Se", "Se", "Se", "Zn", "Zn", "Zn", "Zn", "Se", "Se", "Se", "Se", "Zn", "Zn", "Zn", "Zn", "Se", "Se", "Se", "Se", "Zn", "Zn", "Zn", "Zn", "Zn", "Zn", "Zn", "Se", "Se", "Se", "Se", "Zn", "Se", "Se", "Zn", "Zn", "Zn", "Zn", "Se", "Se", "Se", "Se", "Zn", "Zn", "Se", "Zn", "Se", "Si", "Si", "Si", "Si", "Si", "Si", "Si", "Si", "Si", "W", "W", "W", "W", "W", "W", "W", "W", "W", "Si", "Si", "Si", "Si", "Si", "Si", "Si", "Si", "Si", "Si", "Si", "Si", "Si", "Si", "Si", "Si", "Si", "Si", "W", "W", "W", "W", "W", "W", "W", "W", "W", "Si", "Si", "Si", "Si", "Si", "Si", "Si", "Si", "Si", "Si", "Si", "Si", "Si", "Si", "Si", "Si", "Si", "Si", "W", "W", "W", "W", "W", "W", "W", "W", "W", "Si", "Si", "Si", "Si", "Si", "Si", "Si", "Si", "Si"], "cartesian_positions_angstrom": [[-2.983, 6.125, -16.96], [4.143, 4.874, -16.947], [-4.752, 3.61, -16.943], [-0.294, 4.237, -16.938], [-1.197, 8.652, -16.932], [-7.432, 5.498, -16.931], [2.353, 2.354, -16.913], [1.482, 6.759, -16.91], [-2.089, 1.725, -16.91], [-3.434, 8.303, -15.698], [1.039, 8.956, -15.691], [6.352, 5.187, -15.69], [-2.521, 3.961, -15.684], [1.92, 4.573, -15.68], [-0.773, 6.445, -15.67], [0.13, 2.026, -15.662], [3.705, 7.081, -15.664], [-5.188, 5.81, -15.652], [-4.714, 3.614, -14.376], [-1.208, 8.643, -14.362], [-0.252, 4.259, -14.36], [4.144, 4.861, -14.358], [0.53, 11.091, -14.326], [2.336, 2.354, -14.311], [-2.103, 1.71, -14.281], [1.468, 6.81, -14.233], [-2.966, 6.165, -14.148], [1.732, 8.046, -12.109], [-2.072, 2.482, -12.031], [-1.772, 8.739, -12.036], [2.118, 2.836, -12.003], [-4.196, 3.789, -11.981], [4.125, 4.382, -11.976], [-0.099, 4.05, -11.964], [0.304, 10.196, -11.965], [-2.02, 7.12, -10.176], [-4.032, 5.627, -10.167], [-5.919, 7.159, -9.987], [-0.09, 5.634, -10.024], [1.909, 6.998, -9.927], [6.034, 7.054, -9.891], [4.0, 5.75, -9.93], [0.095, 11.446, -9.903], [-2.002, 8.451, -8.059], [2.004, 8.513, -7.996], [2.028, 2.872, -7.967], [-2.025, 2.868, -7.962], [-4.014, 4.282, -8.078], [-0.016, 4.24, -8.015], [-0.002, 9.9, -8.016], [4.034, 4.241, -8.007], [2.004, 7.084, -6.011], [-2.004, 7.084, -6.011], [-2.004, 1.417, -6.011], [2.004, 1.417, -6.011], [-4.007, 5.667, -6.011], [0.0, 0.0, -6.011], [0.0, 5.667, -6.011], [4.007, 5.667, -6.011], [-4.007, 4.25, -4.007], [0.0, 9.918, -4.007], [0.0, 4.25, -4.007], [4.007, 4.25, -4.007], [-2.004, 8.501, -4.007], [2.004, 2.834, -4.007], [2.004, 8.501, -4.007], [-2.004, 2.834, -4.007], [-2.004, 7.084, -2.004], [2.004, 1.417, -2.004], [2.004, 7.084, -2.004], [-2.004, 1.417, -2.004], [0.0, 0.0, -2.004], [4.007, 5.667, -2.004], [-4.007, 5.667, -2.004], [0.0, 5.667, -2.004], [0.0, 9.918, 0.0], [4.007, 4.25, 0.0], [-4.007, 4.25, 0.0], [0.0, 4.25, 0.0], [2.004, 2.834, 0.0], [-2.004, 2.834, 0.0], [-2.004, 8.501, 0.0], [2.004, 8.501, 0.0], [2.004, 1.417, 2.004], [-2.004, 1.417, 2.004], [-2.004, 7.084, 2.004], [2.004, 7.084, 2.004], [4.007, 5.667, 2.004], [0.0, 5.667, 2.004], [0.0, 0.0, 2.004], [-4.007, 5.667, 2.004], [4.007, 4.25, 4.007], [0.0, 4.25, 4.007], [0.0, 9.918, 4.007], [-4.007, 4.25, 4.007], [-2.004, 2.834, 4.007], [2.004, 8.501, 4.007], [2.004, 2.834, 4.007], [-2.004, 8.501, 4.007], [-2.004, 1.417, 6.011], [2.004, 7.084, 6.011], [2.004, 1.417, 6.011], [-2.004, 7.084, 6.011], [0.0, 5.667, 6.011], [-4.007, 5.667, 6.011], [4.007, 5.667, 6.011], [0.0, 0.0, 6.011], [-0.005, 9.895, 7.981], [4.015, 4.245, 7.995], [-4.01, 4.241, 8.019], [0.002, 4.268, 8.045], [1.998, 2.848, 8.004], [-1.989, 2.844, 8.017], [-2.006, 8.479, 8.024], [2.002, 8.486, 8.031], [0.016, 11.369, 9.92], [4.006, 5.701, 9.962], [-3.988, 5.658, 10.019], [-5.999, 7.076, 9.994], [6.018, 7.096, 10.036], [-1.99, 7.066, 10.034], [1.984, 7.062, 10.045], [-0.017, 5.571, 10.156], [0.05, 9.906, 11.867], [3.927, 4.199, 11.876], [1.85, 2.912, 11.92], [-2.012, 8.613, 11.944], [2.027, 8.504, 12.01], [-1.925, 2.897, 12.018], [-3.964, 4.255, 12.056], [-0.025, 4.338, 12.256], [-5.955, 7.002, 13.876], [5.936, 6.747, 13.885], [-3.724, 5.842, 13.901], [0.079, 11.14, 13.919], [-1.682, 7.263, 13.926], [3.916, 5.3, 14.004], [2.222, 7.227, 14.199], [3.744, 4.154, 16.139], [0.139, 10.441, 16.186], [-1.673, 7.931, 16.195], [-3.42, 5.397, 16.217], [1.972, 1.645, 16.237], [5.592, 6.716, 16.252], [2.795, 8.467, 16.27], [-0.749, 3.486, 16.264], [1.116, 6.146, 16.287], [1.501, 3.861, 17.532], [-1.172, 5.721, 17.559], [5.954, 4.472, 17.564], [-2.966, 3.205, 17.57], [-5.632, 5.08, 17.572], [-3.851, 7.62, 17.58], [0.58, 8.259, 17.597], [-0.257, 1.326, 17.603], [3.318, 6.344, 17.619], [3.727, 4.14, 18.799], [-3.399, 5.412, 18.807], [0.16, 10.458, 18.814], [-0.722, 3.53, 18.815], [-1.626, 7.925, 18.82], [1.956, 1.638, 18.825], [1.055, 6.042, 18.834], [5.527, 6.668, 18.842], [2.834, 8.56, 18.844], [1.508, 3.84, 20.126], [3.288, 6.35, 20.143], [-2.951, 3.209, 20.137], [-3.842, 7.617, 20.136], [5.953, 4.464, 20.136], [-0.274, 1.321, 20.142], [-1.178, 5.729, 20.128], [0.603, 8.252, 20.14], [-5.626, 5.098, 20.134], [1.947, 1.638, 21.455], [3.727, 4.153, 21.459], [5.511, 6.675, 21.461], [-3.399, 5.412, 21.456], [-1.62, 7.931, 21.456], [0.164, 10.453, 21.462], [-0.725, 3.528, 21.451], [1.052, 6.043, 21.452], [2.835, 8.562, 21.458], [1.501, 3.839, 22.739], [3.282, 6.356, 22.741], [-2.951, 3.209, 22.741], [-3.842, 7.615, 22.741], [5.954, 4.468, 22.744], [-0.279, 1.322, 22.742], [-1.172, 5.727, 22.739], [0.609, 8.246, 22.74], [-5.623, 5.098, 22.742], [1.948, 1.635, 24.082], [3.728, 4.153, 24.079], [5.509, 6.672, 24.084], [-3.397, 5.412, 24.082], [-1.616, 7.931, 24.081], [0.166, 10.452, 24.08], [-0.725, 3.525, 24.08], [1.054, 6.042, 24.079], [2.836, 8.56, 24.081], [-5.624, 5.099, 25.369], [-3.842, 7.617, 25.375], [5.954, 4.469, 25.37], [-2.953, 3.209, 25.374], [-1.176, 5.728, 25.374], [0.607, 8.248, 25.368], [-0.28, 1.323, 25.375], [1.499, 3.839, 25.365], [3.278, 6.358, 25.369], [1.952, 1.63, 26.688], [3.734, 4.156, 26.685], [5.507, 6.666, 26.686], [-3.401, 5.409, 26.691], [-1.616, 7.934, 26.685], [0.168, 10.453, 26.685], [-0.731, 3.526, 26.69], [1.049, 6.041, 26.683], [2.833, 8.563, 26.681]]}, "structure_relaxed_in_r2scan": {"lattice_angstrom": [[8.015, 5.667, 0.0], [-8.015, 5.667, 0.0], [4.492, -2.266, 44.957]], "species": ["Si", "Si", "Si", "Si", "Si", "Si", "Si", "Si", "Si", "W", "W", "W", "W", "W", "W", "W", "W", "W", "Si", "Si", "Si", "Si", "Si", "Si", "Si", "Si", "Se", "Zn", "Zn", "Zn", "Zn", "Se", "Se", "Se", "Se", "Se", "Zn", "Se", "Zn", "Se", "Se", "Zn", "Zn", "Zn", "Zn", "Zn", "Zn", "Se", "Se", "Se", "Se", "Se", "Se", "Se", "Se", "Zn", "Zn", "Zn", "Zn", "Se", "Se", "Se", "Se", "Zn", "Zn", "Zn", "Zn", "Se", "Se", "Se", "Se", "Zn", "Zn", "Zn", "Zn", "Se", "Se", "Se", "Se", "Zn", "Zn", "Zn", "Zn", "Se", "Se", "Se", "Se", "Zn", "Zn", "Zn", "Zn", "Se", "Se", "Se", "Se", "Zn", "Zn", "Zn", "Zn", "Se", "Se", "Se", "Se", "Zn", "Zn", "Zn", "Zn", "Se", "Se", "Se", "Se", "Zn", "Zn", "Zn", "Zn", "Zn", "Zn", "Zn", "Se", "Se", "Se", "Se", "Zn", "Se", "Se", "Zn", "Zn", "Zn", "Zn", "Se", "Se", "Se", "Se", "Zn", "Zn", "Se", "Zn", "Se", "Si", "Si", "Si", "Si", "Si", "Si", "Si", "Si", "Si", "W", "W", "W", "W", "W", "W", "W", "W", "W", "Si", "Si", "Si", "Si", "Si", "Si", "Si", "Si", "Si", "Si", "Si", "Si", "Si", "Si", "Si", "Si", "Si", "Si", "W", "W", "W", "W", "W", "W", "W", "W", "W", "Si", "Si", "Si", "Si", "Si", "Si", "Si", "Si", "Si", "Si", "Si", "Si", "Si", "Si", "Si", "Si", "Si", "Si", "W", "W", "W", "W", "W", "W", "W", "W", "W", "Si", "Si", "Si", "Si", "Si", "Si", "Si", "Si", "Si"], "cartesian_positions_angstrom": [[-3.011, 6.089, -16.934], [4.148, 4.865, -16.956], [-4.769, 3.594, -16.955], [-0.29, 4.207, -16.954], [-1.221, 8.64, -16.936], [-7.434, 5.488, -16.93], [2.318, 2.364, -16.91], [1.412, 6.755, -16.912], [-2.131, 1.718, -16.92], [-3.453, 8.307, -15.722], [1.025, 8.956, -15.724], [6.367, 5.193, -15.677], [-2.513, 3.896, -15.743], [1.918, 4.61, -15.683], [-0.831, 6.393, -15.634], [0.094, 1.993, -15.672], [3.637, 7.036, -15.647], [-5.199, 5.796, -15.606], [-4.706, 3.597, -14.392], [-1.19, 8.625, -14.353], [-0.236, 4.218, -14.369], [4.186, 4.842, -14.342], [0.564, 11.073, -14.272], [2.27, 2.335, -14.317], [-2.19, 1.644, -14.254], [1.352, 6.868, -14.182], [-3.089, 6.508, -13.963], [1.68, 8.021, -12.088], [-2.102, 2.458, -12.043], [-1.724, 8.722, -12.043], [2.13, 2.836, -12.024], [-4.204, 3.791, -12.009], [4.155, 4.374, -11.984], [-0.111, 4.032, -11.98], [0.329, 10.23, -11.944], [-1.998, 7.114, -10.158], [-4.016, 5.632, -10.198], [-5.898, 7.176, -9.988], [-0.077, 5.622, -10.034], [1.928, 6.985, -9.907], [6.035, 7.062, -9.886], [4.012, 5.738, -9.937], [0.105, 11.484, -9.888], [-1.991, 8.447, -8.063], [2.013, 8.521, -7.998], [2.038, 2.877, -7.969], [-2.029, 2.877, -7.961], [-4.012, 4.294, -8.087], [-0.009, 4.238, -8.012], [0.005, 9.91, -8.017], [4.047, 4.244, -8.002], [2.004, 7.084, -6.011], [-2.004, 7.084, -6.011], [-2.004, 1.417, -6.011], [2.004, 1.417, -6.011], [-4.007, 5.667, -6.011], [0.0, 0.0, -6.011], [0.0, 5.667, -6.011], [4.007, 5.667, -6.011], [-4.007, 4.25, -4.007], [0.0, 9.918, -4.007], [0.0, 4.25, -4.007], [4.007, 4.25, -4.007], [-2.004, 8.501, -4.007], [2.004, 2.834, -4.007], [2.004, 8.501, -4.007], [-2.004, 2.834, -4.007], [-2.004, 7.084, -2.004], [2.004, 1.417, -2.004], [2.004, 7.084, -2.004], [-2.004, 1.417, -2.004], [0.0, 0.0, -2.004], [4.007, 5.667, -2.004], [-4.007, 5.667, -2.004], [0.0, 5.667, -2.004], [0.0, 9.918, 0.0], [4.007, 4.25, 0.0], [-4.007, 4.25, 0.0], [0.0, 4.25, 0.0], [2.004, 2.834, 0.0], [-2.004, 2.834, 0.0], [-2.004, 8.501, 0.0], [2.004, 8.501, 0.0], [2.004, 1.417, 2.004], [-2.004, 1.417, 2.004], [-2.004, 7.084, 2.004], [2.004, 7.084, 2.004], [4.007, 5.667, 2.004], [0.0, 5.667, 2.004], [0.0, 0.0, 2.004], [-4.007, 5.667, 2.004], [4.007, 4.25, 4.007], [0.0, 4.25, 4.007], [0.0, 9.918, 4.007], [-4.007, 4.25, 4.007], [-2.004, 2.834, 4.007], [2.004, 8.501, 4.007], [2.004, 2.834, 4.007], [-2.004, 8.501, 4.007], [-2.004, 1.417, 6.011], [2.004, 7.084, 6.011], [2.004, 1.417, 6.011], [-2.004, 7.084, 6.011], [0.0, 5.667, 6.011], [-4.007, 5.667, 6.011], [4.007, 5.667, 6.011], [0.0, 0.0, 6.011], [-0.002, 9.894, 7.975], [4.024, 4.246, 7.989], [-4.006, 4.238, 8.012], [0.009, 4.267, 8.038], [2.005, 2.85, 8.005], [-1.983, 2.842, 8.02], [-2.002, 8.474, 8.029], [2.004, 8.485, 8.033], [0.022, 11.364, 9.918], [4.021, 5.711, 9.953], [-3.983, 5.657, 10.015], [-5.994, 7.071, 9.981], [6.034, 7.097, 10.035], [-1.978, 7.055, 10.024], [1.994, 7.056, 10.037], [-0.006, 5.559, 10.157], [0.068, 9.893, 11.857], [3.94, 4.183, 11.845], [1.859, 2.899, 11.913], [-1.999, 8.599, 11.937], [2.064, 8.503, 12.0], [-1.898, 2.893, 12.03], [-3.939, 4.252, 12.04], [-0.002, 4.34, 12.251], [-5.949, 6.996, 13.869], [5.911, 6.726, 13.891], [-3.689, 5.815, 13.906], [0.072, 11.118, 13.915], [-1.66, 7.279, 13.938], [3.891, 5.23, 13.998], [2.23, 7.228, 14.207], [3.717, 4.072, 16.106], [0.114, 10.445, 16.171], [-1.722, 7.966, 16.18], [-3.448, 5.377, 16.202], [2.018, 1.676, 16.212], [5.665, 6.725, 16.258], [2.734, 8.496, 16.278], [-0.809, 3.504, 16.16], [1.116, 6.126, 16.293], [1.517, 3.873, 17.525], [-1.186, 5.742, 17.566], [5.933, 4.487, 17.577], [-3.003, 3.2, 17.577], [-5.664, 5.077, 17.584], [-3.854, 7.63, 17.568], [0.547, 8.265, 17.592], [-0.234, 1.342, 17.602], [3.325, 6.366, 17.618], [3.717, 4.148, 18.812], [-3.415, 5.421, 18.813], [0.138, 10.47, 18.827], [-0.737, 3.538, 18.785], [-1.653, 7.936, 18.842], [1.965, 1.648, 18.843], [1.05, 6.056, 18.844], [5.544, 6.682, 18.86], [2.805, 8.562, 18.862], [1.495, 3.846, 20.138], [3.28, 6.362, 20.154], [-2.964, 3.22, 20.148], [-3.852, 7.624, 20.149], [5.94, 4.476, 20.151], [-0.28, 1.336, 20.149], [-1.189, 5.732, 20.133], [0.587, 8.259, 20.157], [-5.638, 5.103, 20.146], [1.938, 1.645, 21.466], [3.718, 4.162, 21.465], [5.501, 6.682, 21.469], [-3.41, 5.418, 21.464], [-1.632, 7.937, 21.468], [0.152, 10.459, 21.47], [-0.73, 3.536, 21.455], [1.041, 6.047, 21.46], [2.821, 8.567, 21.47], [1.492, 3.844, 22.76], [3.272, 6.363, 22.762], [-2.96, 3.219, 22.76], [-3.853, 7.624, 22.762], [5.943, 4.476, 22.763], [-0.288, 1.328, 22.76], [-1.183, 5.735, 22.759], [0.596, 8.255, 22.763], [-5.636, 5.106, 22.762], [1.936, 1.639, 24.094], [3.716, 4.159, 24.094], [5.497, 6.682, 24.094], [-3.408, 5.42, 24.093], [-1.626, 7.939, 24.096], [0.152, 10.459, 24.093], [-0.737, 3.535, 24.091], [1.044, 6.051, 24.094], [2.828, 8.568, 24.093], [-5.629, 5.098, 25.383], [-3.852, 7.628, 25.385], [5.944, 4.474, 25.387], [-2.962, 3.22, 25.386], [-1.178, 5.73, 25.39], [0.595, 8.259, 25.384], [-0.296, 1.334, 25.386], [1.491, 3.842, 25.39], [3.272, 6.362, 25.389], [1.944, 1.636, 26.702], [3.712, 4.156, 26.707], [5.502, 6.683, 26.706], [-3.411, 5.413, 26.717], [-1.622, 7.947, 26.714], [0.148, 10.459, 26.706], [-0.736, 3.538, 26.717], [1.038, 6.045, 26.703], [2.834, 8.572, 26.707]]}}, {"contact_face": "(001)", "contact_strains_percent": [3.9, -3.6], "area_angstrom2": 113.5, "formula": "Se76Si88W44Zn73", "electron_barrier_eV": 1.03, "hole_barrier_eV": 1.26, "interface_energy_J_per_m2": 2.11, "rough_electron_barriers_at_the_semiconductors_upper_and_lower_faces_from_the_field_in_its_middle_eV": [0.96, 1.1], "k_mesh": [4, 2, 1], "largest_force_eV_per_angstrom": 0.107, "relaxation_settled": true, "thickest_mixed_layer_angstrom": 0.0, "contact_atoms": 132, "contact_atoms_over_3.6_angstrom_from_the_semiconductors": 109, "structure_from_the_learned_potential": {"lattice_angstrom": [[-8.015, 5.667, 0.0], [-4.007, -11.334, 0.0], [-0.766, 3.792, 46.946]], "species": ["Si", "Si", "Si", "Si", "Si", "Si", "Si", "Si", "Si", "Si", "Si", "W", "W", "W", "W", "W", "W", "W", "W", "W", "W", "W", "Si", "Si", "Si", "Si", "Si", "Si", "Si", "Si", "Si", "Si", "Si", "Se", "Zn", "Se", "Zn", "Se", "Zn", "Se", "Zn", "Se", "Se", "Se", "Se", "Zn", "Zn", "Zn", "Zn", "Se", "Zn", "Se", "Se", "Se", "Zn", "Se", "Se", "Se", "Se", "Zn", "Zn", "Zn", "Zn", "Zn", "Zn", "Zn", "Zn", "Zn", "Se", "Se", "Se", "Se", "Se", "Se", "Se", "Se", "Se", "Se", "Zn", "Zn", "Zn", "Zn", "Zn", "Se", "Se", "Se", "Se", "Se", "Zn", "Zn", "Zn", "Zn", "Zn", "Se", "Se", "Se", "Se", "Se", "Zn", "Zn", "Zn", "Zn", "Zn", "Se", "Se", "Se", "Se", "Se", "Zn", "Zn", "Zn", "Zn", "Zn", "Se", "Se", "Se", "Se", "Se", "Zn", "Zn", "Zn", "Zn", "Zn", "Se", "Se", "Se", "Se", "Se", "Zn", "Zn", "Zn", "Zn", "Zn", "Se", "Se", "Se", "Se", "Se", "Zn", "Zn", "Zn", "Zn", "Zn", "Se", "Se", "Se", "Se", "Se", "Zn", "Zn", "Zn", "Zn", "Zn", "Zn", "Zn", "Zn", "Zn", "Se", "Se", "Se", "Se", "Se", "Zn", "Se", "Se", "Se", "Zn", "Zn", "Zn", "Zn", "Zn", "Se", "Se", "Se", "Se", "Se", "Zn", "Zn", "Zn", "Se", "Zn", "Se", "Si", "Si", "Si", "Si", "Si", "Si", "Si", "Si", "Si", "Si", "Si", "W", "W", "W", "W", "W", "W", "W", "W", "W", "W", "W", "Si", "Si", "Si", "Si", "Si", "Si", "Si", "Si", "Si", "Si", "Si", "Si", "Si", "Si", "Si", "Si", "Si", "Si", "Si", "Si", "Si", "Si", "W", "W", "W", "W", "W", "W", "W", "W", "W", "W", "W", "Si", "Si", "Si", "Si", "Si", "Si", "Si", "Si", "Si", "Si", "Si", "Si", "Si", "Si", "Si", "Si", "Si", "Si", "Si", "Si", "Si", "Si", "W", "W", "W", "W", "W", "W", "W", "W", "W", "W", "W", "Si", "Si", "Si", "Si", "Si", "Si", "Si", "Si", "Si", "Si", "Si"], "cartesian_positions_angstrom": [[-9.401, -4.7, -18.986], [-6.106, 2.042, -18.987], [-5.766, -9.844, -18.975], [-8.664, -0.042, -18.966], [-3.225, -7.782, -18.95], [-4.268, -0.546, -18.95], [-7.94, 4.556, -18.946], [-2.484, -3.166, -18.94], [-6.818, -2.625, -18.934], [-7.566, -7.247, -18.914], [-5.026, -5.186, -18.842], [-9.039, -2.374, -17.76], [-6.454, -0.249, -17.754], [-11.608, -4.487, -17.74], [-8.289, 2.271, -17.726], [-2.807, -5.462, -17.711], [-3.932, 1.769, -17.718], [-7.25, -4.928, -17.702], [-9.765, -7.01, -17.688], [-2.103, -0.839, -17.686], [-5.411, -7.566, -17.682], [-4.641, -2.814, -17.65], [-3.031, -8.169, -16.386], [-9.408, -4.669, -16.398], [-6.109, 2.032, -16.39], [-5.783, -9.843, -16.379], [-8.64, -0.101, -16.378], [-2.447, -3.223, -16.338], [-4.283, -0.536, -16.328], [-7.012, -2.21, -16.297], [-7.932, 4.554, -16.308], [-7.558, -7.138, -16.265], [-5.83, -4.085, -15.788], [-4.186, -6.375, -15.682], [-7.899, 5.389, -14.056], [-2.25, -3.898, -14.039], [-8.292, 0.281, -14.037], [-9.777, -4.592, -14.026], [-7.776, -6.134, -14.023], [-6.111, 1.542, -14.006], [-4.093, 0.018, -14.013], [-1.885, 1.264, -13.99], [-5.881, -4.576, -13.573], [-8.079, -1.31, -12.153], [-3.927, -7.09, -12.161], [-6.102, -2.736, -12.009], [-10.016, -2.812, -12.012], [-2.075, -2.656, -11.986], [-5.825, -8.503, -11.956], [-4.11, -1.307, -11.983], [-6.026, 2.882, -11.926], [-8.005, 4.272, -11.916], [-7.938, -7.252, -11.888], [-2.049, -4.221, -10.073], [-3.996, -5.749, -10.138], [-9.954, -4.268, -10.038], [-5.992, -4.238, -10.029], [-6.059, 1.403, -9.989], [-1.984, 1.384, -9.988], [-8.078, 0.008, -10.058], [-7.955, -5.686, -9.994], [-4.033, 0.044, -9.957], [-7.973, 5.701, -9.946], [-2.014, -2.854, -8.031], [-10.016, -2.831, -8.026], [-6.02, -2.841, -8.018], [-5.984, -8.495, -8.008], [-6.014, 2.838, -8.0], [-8.021, -1.407, -8.041], [-3.998, -7.068, -8.037], [-4.013, -1.425, -8.002], [-8.006, -7.1, -7.995], [-8.02, 4.237, -7.99], [-6.011, -4.25, -6.011], [-6.011, 1.417, -6.011], [-2.004, -4.25, -6.011], [-6.011, -9.918, -6.011], [-10.018, -4.25, -6.011], [-4.007, 0.0, -6.011], [-8.014, -5.667, -6.011], [0.0, 0.0, -6.011], [-4.007, -5.667, -6.011], [-8.014, 0.0, -6.011], [-4.007, -1.417, -4.007], [-8.014, -7.084, -4.007], [-8.014, 4.25, -4.007], [-4.007, -7.084, -4.007], [-8.014, -1.417, -4.007], [-6.011, -8.501, -4.007], [-6.011, -2.834, -4.007], [-10.018, -2.834, -4.007], [-2.004, -2.834, -4.007], [-6.011, 2.834, -4.007], [-6.011, -9.918, -2.004], [-6.011, -4.25, -2.004], [-10.018, -4.25, -2.004], [-2.004, -4.25, -2.004], [-6.011, 1.417, -2.004], [-4.007, -5.667, -2.004], [-4.007, 0.0, -2.004], [-8.014, 0.0, -2.004], [-4.007, -11.334, -2.004], [-8.014, -5.667, -2.004], [-4.007, -7.084, 0.0], [-4.007, -1.417, 0.0], [-8.014, -1.417, 0.0], [-8.014, 4.25, 0.0], [-8.014, -7.084, 0.0], [-2.004, -2.834, 0.0], [-6.011, -8.501, 0.0], [-6.011, 2.834, 0.0], [-10.018, -2.834, 0.0], [-6.011, -2.834, 0.0], [-2.004, -4.25, 2.004], [-6.011, -9.918, 2.004], [-6.011, 1.417, 2.004], [-10.018, -4.25, 2.004], [-6.011, -4.25, 2.004], [-4.007, -11.334, 2.004], [-4.007, -5.667, 2.004], [-8.014, -5.667, 2.004], [-8.014, 0.0, 2.004], [-4.007, 0.0, 2.004], [-8.014, 4.25, 4.007], [-4.007, -7.084, 4.007], [-8.014, -7.084, 4.007], [-8.014, -1.417, 4.007], [-4.007, -1.417, 4.007], [-10.018, -2.834, 4.007], [-2.004, -2.834, 4.007], [-6.011, -2.834, 4.007], [-6.011, 2.834, 4.007], [-6.011, -8.501, 4.007], [-10.018, -4.25, 6.011], [-2.004, -4.25, 6.011], [-6.011, -4.25, 6.011], [-6.011, 1.417, 6.011], [-6.011, -9.918, 6.011], [-8.014, 0.0, 6.011], [-4.007, -11.334, 6.011], [-4.007, 0.0, 6.011], [-8.014, -5.667, 6.011], [-4.007, -5.667, 6.011], [-8.025, -1.437, 7.98], [-4.01, -7.107, 7.991], [-4.006, -1.416, 8.006], [-8.011, -7.093, 8.03], [-8.012, 4.27, 8.054], [-6.013, -2.825, 7.991], [-1.985, -2.817, 8.0], [-6.017, 2.839, 8.021], [-10.027, -2.866, 8.028], [-6.012, -8.53, 8.045], [-7.991, 0.037, 9.92], [-4.03, -5.626, 9.928], [-3.984, 0.009, 10.0], [-8.055, -5.685, 10.04], [-1.992, -4.268, 9.98], [-6.046, -4.263, 9.975], [-5.987, 1.427, 10.047], [-10.057, -4.273, 10.044], [-1.982, 1.399, 10.081], [-8.007, 5.552, 10.182], [-8.015, -1.444, 11.85], [-3.898, -1.526, 11.906], [-4.093, -7.022, 11.92], [-5.985, -2.754, 11.888], [-10.08, -2.708, 11.938], [-1.821, -2.828, 11.954], [-6.07, 2.878, 12.049], [-6.037, -8.477, 12.048], [-8.066, -7.05, 12.112], [-7.986, 4.304, 12.28], [-1.936, -4.459, 13.89], [-6.138, -4.174, 13.9], [-5.867, 1.027, 13.912], [-8.333, -5.409, 13.927], [-4.121, -5.694, 13.93], [-7.969, -0.318, 13.971], [-10.392, -4.0, 13.951], [-3.852, -0.429, 14.052], [-2.215, 1.548, 14.213], [-3.613, -1.645, 16.164], [-7.968, -1.162, 16.203], [-4.297, -6.312, 16.219], [-10.455, -3.255, 16.22], [-8.685, -5.813, 16.255], [-1.809, -4.22, 16.267], [-6.151, -3.729, 16.267], [-5.501, 0.957, 16.284], [-6.844, -8.514, 16.287], [-7.226, 3.436, 16.3], [-1.095, 0.509, 16.317], [-1.42, -1.899, 17.54], [-5.794, -1.398, 17.569], [-10.152, -0.9, 17.575], [-6.5, -6.07, 17.575], [-5.045, 3.214, 17.578], [-10.886, -5.544, 17.574], [-3.971, -3.97, 17.592], [-4.661, -8.612, 17.602], [-8.319, -3.475, 17.603], [-7.64, 1.171, 17.622], [-3.274, 0.632, 17.631], [-3.604, -1.678, 18.808], [-7.971, -1.153, 18.818], [-4.316, -6.296, 18.819], [-8.692, -5.793, 18.82], [-7.248, 3.486, 18.832], [-10.505, -3.222, 18.836], [-1.799, -4.238, 18.846], [-6.148, -3.739, 18.845], [-6.87, -8.362, 18.85], [-1.051, 0.39, 18.85], [-5.446, 0.9, 18.86], [-4.685, -8.62, 20.142], [-3.245, 0.645, 20.149], [-1.426, -1.924, 20.13], [-3.969, -3.983, 20.143], [-6.507, -6.048, 20.134], [-5.057, 3.224, 20.141], [-5.79, -1.414, 20.14], [-8.333, -3.471, 20.143], [-10.88, -5.532, 20.131], [-7.62, 1.163, 20.149], [-10.154, -0.898, 20.138], [-4.328, -6.301, 21.458], [-6.879, -8.364, 21.456], [-1.051, 0.394, 21.451], [-3.607, -1.667, 21.462], [-6.152, -3.726, 21.461], [-8.699, -5.791, 21.452], [-5.429, 0.91, 21.465], [-7.973, -1.151, 21.465], [-10.52, -3.214, 21.456], [-7.248, 3.488, 21.449], [-1.785, -4.238, 21.458], [-4.692, -8.623, 22.742], [-3.237, 0.648, 22.744], [-1.417, -1.925, 22.74], [-3.967, -3.986, 22.749], [-6.514, -6.047, 22.739], [-5.059, 3.226, 22.741], [-5.788, -1.41, 22.754], [-8.336, -3.47, 22.746], [-10.886, -5.532, 22.736], [-7.611, 1.165, 22.749], [-10.157, -0.895, 22.743], [-4.331, -6.306, 24.071], [-6.88, -8.366, 24.074], [-1.052, 0.392, 24.072], [-3.606, -1.669, 24.08], [-6.154, -3.729, 24.082], [-8.701, -5.79, 24.069], [-5.423, 0.909, 24.083], [-7.97, -1.153, 24.084], [-10.523, -3.215, 24.074], [-7.243, 3.485, 24.069], [-1.782, -4.243, 24.077], [-3.975, -3.986, 25.367], [-6.521, -6.048, 25.356], [-4.697, -8.624, 25.356], [-3.239, 0.653, 25.364], [-5.787, -1.406, 25.387], [-8.341, -3.468, 25.36], [-5.055, 3.23, 25.356], [-7.605, 1.168, 25.366], [-10.162, -0.894, 25.358], [-10.887, -5.526, 25.352], [-1.416, -1.924, 25.351], [-4.341, -6.312, 26.664], [-6.88, -8.379, 26.682], [-1.055, 0.392, 26.673], [-3.608, -1.659, 26.689], [-6.166, -3.718, 26.692], [-8.701, -5.777, 26.672], [-5.419, 0.907, 26.696], [-7.961, -1.154, 26.689], [-10.52, -3.209, 26.679], [-7.235, 3.484, 26.66], [-1.779, -4.241, 26.661]]}, "structure_relaxed_in_r2scan": {"lattice_angstrom": [[-8.015, 5.667, 0.0], [-4.007, -11.334, 0.0], [-0.752, 3.793, 46.973]], "species": ["Si", "Si", "Si", "Si", "Si", "Si", "Si", "Si", "Si", "Si", "Si", "W", "W", "W", "W", "W", "W", "W", "W", "W", "W", "W", "Si", "Si", "Si", "Si", "Si", "Si", "Si", "Si", "Si", "Si", "Si", "Se", "Zn", "Se", "Zn", "Se", "Zn", "Se", "Zn", "Se", "Se", "Se", "Se", "Zn", "Zn", "Zn", "Zn", "Se", "Zn", "Se", "Se", "Se", "Zn", "Se", "Se", "Se", "Se", "Zn", "Zn", "Zn", "Zn", "Zn", "Zn", "Zn", "Zn", "Zn", "Se", "Se", "Se", "Se", "Se", "Se", "Se", "Se", "Se", "Se", "Zn", "Zn", "Zn", "Zn", "Zn", "Se", "Se", "Se", "Se", "Se", "Zn", "Zn", "Zn", "Zn", "Zn", "Se", "Se", "Se", "Se", "Se", "Zn", "Zn", "Zn", "Zn", "Zn", "Se", "Se", "Se", "Se", "Se", "Zn", "Zn", "Zn", "Zn", "Zn", "Se", "Se", "Se", "Se", "Se", "Zn", "Zn", "Zn", "Zn", "Zn", "Se", "Se", "Se", "Se", "Se", "Zn", "Zn", "Zn", "Zn", "Zn", "Se", "Se", "Se", "Se", "Se", "Zn", "Zn", "Zn", "Zn", "Zn", "Se", "Se", "Se", "Se", "Se", "Zn", "Zn", "Zn", "Zn", "Zn", "Zn", "Zn", "Zn", "Zn", "Se", "Se", "Se", "Se", "Se", "Zn", "Se", "Se", "Se", "Zn", "Zn", "Zn", "Zn", "Zn", "Se", "Se", "Se", "Se", "Se", "Zn", "Zn", "Zn", "Se", "Zn", "Se", "Si", "Si", "Si", "Si", "Si", "Si", "Si", "Si", "Si", "Si", "Si", "W", "W", "W", "W", "W", "W", "W", "W", "W", "W", "W", "Si", "Si", "Si", "Si", "Si", "Si", "Si", "Si", "Si", "Si", "Si", "Si", "Si", "Si", "Si", "Si", "Si", "Si", "Si", "Si", "Si", "Si", "W", "W", "W", "W", "W", "W", "W", "W", "W", "W", "W", "Si", "Si", "Si", "Si", "Si", "Si", "Si", "Si", "Si", "Si", "Si", "Si", "Si", "Si", "Si", "Si", "Si", "Si", "Si", "Si", "Si", "Si", "W", "W", "W", "W", "W", "W", "W", "W", "W", "W", "W", "Si", "Si", "Si", "Si", "Si", "Si", "Si", "Si", "Si", "Si", "Si"], "cartesian_positions_angstrom": [[-9.38, -4.687, -19.01], [-6.12, 2.051, -19.009], [-5.756, -9.854, -19.002], [-8.704, -0.042, -19.018], [-3.208, -7.8, -18.946], [-4.298, -0.544, -18.961], [-7.953, 4.553, -18.967], [-2.507, -3.173, -18.981], [-6.814, -2.615, -18.92], [-7.564, -7.213, -18.949], [-5.058, -5.169, -18.916], [-9.017, -2.342, -17.741], [-6.497, -0.213, -17.755], [-11.57, -4.485, -17.741], [-8.322, 2.274, -17.728], [-2.861, -5.484, -17.745], [-3.947, 1.786, -17.744], [-7.252, -4.916, -17.74], [-9.758, -7.016, -17.699], [-2.101, -0.822, -17.717], [-5.442, -7.599, -17.7], [-4.612, -2.812, -17.692], [-2.932, -8.284, -16.283], [-9.341, -4.6, -16.368], [-6.137, 2.074, -16.383], [-5.726, -9.854, -16.416], [-8.775, -0.035, -16.452], [-2.523, -3.322, -16.327], [-4.424, -0.633, -16.315], [-7.303, -1.681, -15.848], [-7.919, 4.525, -16.296], [-7.54, -6.955, -16.227], [-6.109, -3.696, -15.793], [-4.19, -6.521, -15.69], [-7.884, 5.355, -14.064], [-2.151, -3.975, -14.061], [-8.17, 0.146, -14.054], [-9.745, -4.622, -14.014], [-7.704, -6.181, -13.958], [-6.082, 1.587, -14.024], [-4.079, -0.009, -14.066], [-1.88, 1.259, -14.04], [-5.838, -4.521, -13.689], [-8.048, -1.343, -12.095], [-3.926, -7.084, -12.17], [-6.062, -2.78, -12.013], [-10.014, -2.805, -12.001], [-2.06, -2.677, -12.012], [-5.803, -8.522, -11.953], [-4.085, -1.316, -12.01], [-6.015, 2.893, -11.914], [-8.0, 4.269, -11.909], [-7.91, -7.267, -11.838], [-2.04, -4.224, -10.078], [-3.985, -5.759, -10.136], [-9.948, -4.269, -10.036], [-5.969, -4.245, -10.021], [-6.038, 1.397, -9.99], [-1.967, 1.376, -9.984], [-8.065, 0.018, -10.032], [-7.939, -5.672, -9.978], [-4.013, 0.028, -9.977], [-7.961, 5.693, -9.934], [-2.012, -2.856, -8.038], [-10.012, -2.833, -8.025], [-6.008, -2.84, -8.019], [-5.981, -8.494, -8.01], [-6.004, 2.836, -8.004], [-8.014, -1.411, -8.031], [-3.991, -7.071, -8.034], [-4.004, -1.421, -8.005], [-8.0, -7.098, -7.988], [-8.011, 4.23, -7.985], [-6.011, -4.25, -6.011], [-6.011, 1.417, -6.011], [-2.004, -4.25, -6.011], [-6.011, -9.918, -6.011], [-10.018, -4.25, -6.011], [-4.007, 0.0, -6.011], [-8.014, -5.667, -6.011], [0.0, 0.0, -6.011], [-4.007, -5.667, -6.011], [-8.014, 0.0, -6.011], [-4.007, -1.417, -4.007], [-8.014, -7.084, -4.007], [-8.014, 4.25, -4.007], [-4.007, -7.084, -4.007], [-8.014, -1.417, -4.007], [-6.011, -8.501, -4.007], [-6.011, -2.834, -4.007], [-10.018, -2.834, -4.007], [-2.004, -2.834, -4.007], [-6.011, 2.834, -4.007], [-6.011, -9.918, -2.004], [-6.011, -4.25, -2.004], [-10.018, -4.25, -2.004], [-2.004, -4.25, -2.004], [-6.011, 1.417, -2.004], [-4.007, -5.667, -2.004], [-4.007, 0.0, -2.004], [-8.014, 0.0, -2.004], [-4.007, -11.334, -2.004], [-8.014, -5.667, -2.004], [-4.007, -7.084, 0.0], [-4.007, -1.417, 0.0], [-8.014, -1.417, 0.0], [-8.014, 4.25, 0.0], [-8.014, -7.084, 0.0], [-2.004, -2.834, 0.0], [-6.011, -8.501, 0.0], [-6.011, 2.834, 0.0], [-10.018, -2.834, 0.0], [-6.011, -2.834, 0.0], [-2.004, -4.25, 2.004], [-6.011, -9.918, 2.004], [-6.011, 1.417, 2.004], [-10.018, -4.25, 2.004], [-6.011, -4.25, 2.004], [-4.007, -11.334, 2.004], [-4.007, -5.667, 2.004], [-8.014, -5.667, 2.004], [-8.014, 0.0, 2.004], [-4.007, 0.0, 2.004], [-8.014, 4.25, 4.007], [-4.007, -7.084, 4.007], [-8.014, -7.084, 4.007], [-8.014, -1.417, 4.007], [-4.007, -1.417, 4.007], [-10.018, -2.834, 4.007], [-2.004, -2.834, 4.007], [-6.011, -2.834, 4.007], [-6.011, 2.834, 4.007], [-6.011, -8.501, 4.007], [-10.018, -4.25, 6.011], [-2.004, -4.25, 6.011], [-6.011, -4.25, 6.011], [-6.011, 1.417, 6.011], [-6.011, -9.918, 6.011], [-8.014, 0.0, 6.011], [-4.007, -11.334, 6.011], [-4.007, 0.0, 6.011], [-8.014, -5.667, 6.011], [-4.007, -5.667, 6.011], [-8.027, -1.437, 7.976], [-4.01, -7.107, 7.99], [-4.011, -1.414, 8.001], [-8.015, -7.092, 8.029], [-8.015, 4.271, 8.052], [-6.017, -2.823, 7.99], [-1.991, -2.815, 8.0], [-6.022, 2.839, 8.022], [-10.03, -2.868, 8.033], [-6.014, -8.526, 8.042], [-7.992, 0.042, 9.91], [-4.032, -5.628, 9.927], [-3.994, 0.026, 9.986], [-8.064, -5.689, 10.044], [-1.993, -4.269, 9.977], [-6.052, -4.273, 9.964], [-5.995, 1.437, 10.055], [-10.066, -4.274, 10.047], [-1.986, 1.402, 10.075], [-8.014, 5.546, 10.183], [-8.027, -1.45, 11.831], [-3.908, -1.546, 11.862], [-4.117, -7.028, 11.918], [-5.998, -2.765, 11.87], [-10.098, -2.708, 11.941], [-1.819, -2.834, 11.953], [-6.09, 2.877, 12.067], [-6.072, -8.481, 12.045], [-8.085, -7.048, 12.114], [-8.0, 4.313, 12.281], [-1.929, -4.464, 13.899], [-6.151, -4.152, 13.907], [-5.871, 1.0, 13.937], [-8.341, -5.427, 13.949], [-4.137, -5.706, 13.93], [-7.965, -0.382, 13.975], [-10.38, -3.967, 13.984], [-3.845, -0.512, 14.026], [-2.227, 1.517, 14.216], [-3.609, -1.668, 16.143], [-7.956, -1.223, 16.197], [-4.277, -6.251, 16.219], [-10.451, -3.216, 16.227], [-8.682, -5.847, 16.251], [-1.86, -4.222, 16.264], [-6.145, -3.715, 16.264], [-5.539, 0.939, 16.305], [-6.822, -8.535, 16.273], [-7.218, 3.475, 16.269], [-1.086, 0.548, 16.327], [-1.414, -1.918, 17.501], [-5.779, -1.396, 17.562], [-10.143, -0.884, 17.568], [-6.493, -6.064, 17.576], [-5.042, 3.209, 17.528], [-10.882, -5.479, 17.59], [-3.977, -3.936, 17.591], [-4.661, -8.555, 17.596], [-8.316, -3.464, 17.604], [-7.657, 1.142, 17.648], [-3.268, 0.634, 17.632], [-3.594, -1.665, 18.815], [-7.963, -1.159, 18.829], [-4.304, -6.256, 18.827], [-8.694, -5.782, 18.82], [-7.247, 3.487, 18.807], [-10.502, -3.213, 18.851], [-1.81, -4.219, 18.857], [-6.152, -3.739, 18.857], [-6.877, -8.368, 18.851], [-1.049, 0.415, 18.855], [-5.455, 0.906, 18.87], [-4.684, -8.604, 20.155], [-3.241, 0.663, 20.159], [-1.416, -1.913, 20.135], [-3.969, -3.968, 20.159], [-6.508, -6.044, 20.143], [-5.058, 3.233, 20.14], [-5.786, -1.405, 20.151], [-8.334, -3.464, 20.156], [-10.877, -5.522, 20.134], [-7.617, 1.173, 20.157], [-10.15, -0.888, 20.15], [-4.325, -6.289, 21.456], [-6.873, -8.353, 21.452], [-1.047, 0.395, 21.445], [-3.602, -1.659, 21.458], [-6.148, -3.719, 21.463], [-8.698, -5.791, 21.445], [-5.424, 0.916, 21.462], [-7.971, -1.148, 21.467], [-10.517, -3.199, 21.461], [-7.244, 3.499, 21.444], [-1.782, -4.232, 21.46], [-4.69, -8.612, 22.745], [-3.235, 0.659, 22.747], [-1.412, -1.919, 22.739], [-3.964, -3.972, 22.756], [-6.516, -6.038, 22.743], [-5.056, 3.237, 22.743], [-5.784, -1.404, 22.752], [-8.335, -3.464, 22.752], [-10.883, -5.521, 22.737], [-7.608, 1.173, 22.75], [-10.156, -0.885, 22.746], [-4.328, -6.301, 24.077], [-6.878, -8.36, 24.076], [-1.052, 0.404, 24.074], [-3.602, -1.656, 24.081], [-6.153, -3.724, 24.086], [-8.696, -5.78, 24.074], [-5.421, 0.921, 24.084], [-7.969, -1.15, 24.083], [-10.517, -3.207, 24.077], [-7.242, 3.495, 24.07], [-1.779, -4.238, 24.084], [-3.969, -3.98, 25.378], [-6.518, -6.047, 25.358], [-4.688, -8.618, 25.367], [-3.235, 0.662, 25.359], [-5.783, -1.403, 25.387], [-8.336, -3.464, 25.362], [-5.049, 3.241, 25.357], [-7.603, 1.18, 25.37], [-10.161, -0.894, 25.362], [-10.888, -5.519, 25.361], [-1.412, -1.915, 25.355], [-4.327, -6.291, 26.667], [-6.878, -8.361, 26.689], [-1.056, 0.394, 26.671], [-3.616, -1.666, 26.68], [-6.157, -3.724, 26.692], [-8.7, -5.781, 26.68], [-5.422, 0.921, 26.69], [-7.959, -1.131, 26.678], [-10.513, -3.198, 26.678], [-7.236, 3.484, 26.661], [-1.767, -4.236, 26.671]]}}], "notes_on_the_results": {"notes": ["the search could add or remove atoms at the chemical potentials given, as if from a reservoir, and the interface energy includes what that gained; had the two crystals been their only source, with pure elements left over, the same cells would give 2.28 J/m², or less if those elements reacted in turn", "the calculated gap is 0.2 to 0.4 eV narrower than the measured one"]}, "run_times": ["structure search with the learned potential PET-MAD, 6 runs (191 to 281 atoms): 603 to 1,317 s each on 16 vCPUs (AMD EPYC, Intel Xeon).", "r²SCAN relaxation in our DFT code, 2 runs (191 to 194 atoms): 450 to 1,149 s each on 16 vCPUs (AMD EPYC, Intel Xeon).", "r²SCAN single point in our DFT code (194 atoms): 284 s on 60 vCPUs (AMD EPYC).", "r²SCAN single point in our DFT code, 3 runs (191 to 281 atoms): 123 to 302 s each on 60 vCPUs (AMD EPYC).", "r²SCAN relaxation in our DFT code, 2 runs (219 to 281 atoms): 389 to 626 s each on 60 vCPUs (AMD EPYC, Intel Xeon)."]}